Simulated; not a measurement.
{"formula": "FeIr3", "space_group": "Cmmm", "property": "electric field gradients and quadrupole couplings", "method": {"name": "r²SCAN", "program": "dft", "known_error": "These runs use the DFT code's usual PAW data, as the ground state did."}, "notes": ["The gradients are for atoms at rest. Vzz is the tensor's principal value of largest size. A coupling is the size of eQVzz/h, for the isotope's tabulated quadrupole moment Q (Stone, IAEA, INDC(NDS)-0833, 2021). A site's number counts its element's sites in the structure's order.", "Spin–orbit coupling is left out, which can move the gradients at and beside Ir. In our tests it moved some heavy elements' by next to nothing, and Bi's in Bi₂Se₃ by over half.", "The gradients are those of the magnetic state, whose order, uneven filling of the orbitals or slight distortion can give a site a gradient or an asymmetry that the structure's symmetry forbids. Where it makes a site's atoms differ, the largest is given. An NQR line leaves out the hyperfine field of that order, which would split it.", "The remaining notes are on the crystal's structure and ground state.", "r²SCAN puts the magnetic metals Cr, Fe and Co too low in energy beside many of their compounds, so one that has been made can seem unstable, most of all where that element is among its competing phases.", "r²SCAN can give a metal moments that are too large, or that the real one lacks, and can choose the wrong order."], "caution": "Some of these results are doubtful; see the notes after them.", "values": {"sites": {"Fe": {"Vzz_1e21_V_per_m2": -0.29, "asymmetry": 0.19}, "Ir1": {"Vzz_1e21_V_per_m2": -5.55, "asymmetry": 0.81, "Vzz_axis": "along b", "isotope": "191Ir", "quadrupole_coupling_size_MHz": 109, "highest_NQR_line_MHz": 60.4}, "Ir2": {"Vzz_1e21_V_per_m2": 6.45, "asymmetry": 0.09, "Vzz_axis": "along b", "isotope": "191Ir", "quadrupole_coupling_size_MHz": 127, "highest_NQR_line_MHz": 63.7}}}, "structure": {"cell": {"a": 5.424, "b": 7.513, "c": 2.713}, "sites": [["Fe", "2a", 0, 0, 0], ["Ir", "2b", 0.5, 0, 0], ["Ir", "4f", 0.25, 0.25, 0.5]], "relaxed_in": "r²SCAN", "starting_structure": "a calculated one from the Alexandria database"}, "ground_state": {"method": "r²SCAN", "program": "dft", "energy_above_hull_meV_per_atom": 7, "magnetic_order": "antiferromagnetic"}, "notes_on_the_results": {"notes": ["By Löwdin's projections in the DFT code, Ir1's d orbitals hold 7.89 electrons, and dxy + dx²−y² − (dxz + dyz)/2 − dz² is +0.03, with z along the axis of Vzz; Ir2's d orbitals hold 7.98 electrons, and dxy + dx²−y² − (dxz + dyz)/2 − dz² is −0.05, with z along the axis of Vzz. These counts move charge from anions to cations, so they compare only between sites with like neighbours, and to about 0.03 electron. A positive imbalance makes Vzz more positive, but uneven p orbitals, which aren't counted, often outweigh it.", "The gradient at Ir1 and Ir2 is less sure than the known error says.", "At Fe, a coarser mesh of k-points may change the gradient by up to a quarter, or by 0.04 × 10²¹ V/m² where it is small.", "Where the asymmetry is near 1, Vzz's sign and axis say little."]}, "run_times": {"this_property": ["r²SCAN single point with electric field gradients (8 atoms, 3,520 k-points, spin-polarised): 88 s on 16 vCPUs (Intel Xeon).", "r²SCAN single point with electric field gradients on a coarser k-mesh as a check (8 atoms, 1,632 k-points, spin-polarised): 46 s on 16 vCPUs (Intel Xeon).", "r²SCAN single point (8 atoms, 784 k-points, spin-polarised): 19 s on 16 vCPUs (AMD EPYC).", "Together these used 41 vCPU-minutes."]}}